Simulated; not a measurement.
{"formula": "CaAl2O(BO3)2", "space_group": "R-3c", "property": "effective masses", "method": {"name": "r²SCAN without spin–orbit coupling or phonons, as the bare bands' conductivity masses, averaged over each edge's carriers at 300 K", "program": "The DFT code and BoltzTraP2 26.3.1"}, "notes": ["A carrier's mass is the harmonic mean over directions.", "The distance to the next band is the least at one k-point, among the states within 0.1 eV of the edge.", "The remaining notes are on the crystal's structure and ground state.", "The gap in r²SCAN is typically 20 to 30% too narrow, by our tests."], "caution": "Some of these results are doubtful; see the notes after them.", "values": {"electron_mass_mₑ": 0.55, "electron_masses_by_direction_mₑ": {"in the ab plane": 0.58, "along c": 0.51}, "electron_density_of_states_mass_mₑ": 0.55, "effective_density_of_conduction_states_at_300_K_per_cm3": 1e+19, "conduction_bottom_at": "Γ", "distance_to_the_next_conduction_band_eV": 0.56, "hole_mass_mₑ": 13, "hole_masses_by_direction_mₑ": {"in the ab plane": 19, "along c": 7.7}, "hole_density_of_states_mass_mₑ": 16, "effective_density_of_valence_states_at_300_K_per_cm3": 1.6e+21, "valence_top_at": "Γ", "distance_to_the_next_valence_band_eV": 0.0}, "structure": {"cell": {"a": 4.821, "c": 46.664}, "sites": [["Ca", "6b", 0, 0, 0], ["Al", "12c", 0, 0, 0.2141], ["B", "12c", 0, 0, 0.1343], ["O", "6a", 0, 0, 0.25], ["O", "36f", 0.0316, 0.4033, 0.0314]], "relaxed_in": "r²SCAN", "starting_structure": "a calculated one from the Materials Project"}, "ground_state": {"method": "r²SCAN", "program": "dft", "energy_above_hull_meV_per_atom": 20, "magnetic_order": "none"}, "notes_on_the_results": {"notes": ["Two bands meet at the valence top."], "on_the_method": {"known_error": "We have no test on bands as narrow as its holes', whose masses depend strongly on the functional, and whose real carriers often hop as small polarons, while in our tests the electrons' masses of 12 semiconductors were 8% off HSE06's."}}, "run_times": {"this_property": ["r²SCAN single point with band energies, 6 runs (24 atoms, 49 k-points): from 5 s (bands at 24 k-points) to 25 s (bands at 320 k-points) on 16 vCPUs, summing to 81 s.", "BoltzTraP2, band interpolation and Boltzmann transport (24 atoms, 6 bands, 252 irreducible k-points): 9 s on 4 vCPUs (Intel Xeon).", "Together these used 22 vCPU-minutes."]}}